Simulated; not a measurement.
{"formula": "FeCo2", "space_group": "I4/mmm", "property": "relaxed structure and formation energy", "method": {"name": "r²SCAN", "program": "dft", "known_error": "On magnetic metals in our tests, it missed measured formation enthalpies by 0.08 eV per atom and volumes by 2% on average. Its competing phases and elements may have used one too. Put on one zero, their energies agreed within 0.13 meV per atom in nine of ten, but about one magnetic run in fifty ended in another state."}, "notes": ["A learned potential took the relaxation's first steps, and DFT finished it. No distortion of lower symmetry was looked for, except any that an order of spins or orbitals brings, so the crystal may be unstable against one.", "The hull is built from a list of measured and predicted phases of these elements, in the same method. Most of those were relaxed by a learned potential and then loosely by DFT, which in a few left the potential's cell as it was.", "In our tests the cohesive energies of 22 transition metals missed by 0.4 eV per atom on average, and a compound carries its elements' errors in proportion.", "The states at the Fermi level are averaged over about 0.1 eV.", "The formation energy is relative to ferromagnetic bcc Fe and ferromagnetic fcc Co (lower in r²SCAN than its usual form).", "r²SCAN puts the magnetic metals Cr, Fe and Co too low in energy beside many of their compounds, so one that has been made can seem unstable, most of all where that element is among its competing phases. In our tests, the formation energies of CoSb, Co₂P, Zr₂Co, HfCo₂, FeGe, FeSi and Cr₃Si lay about 0.1 to 0.2 eV per atom above measured ones, but those of Pt's alloys with Cr or Fe (CrPt₃, FePt, FePt₃ and Fe₃Pt) lay about as far below.", "r²SCAN can give a metal moments that are too large, or that the real one lacks, and can choose the wrong order."], "structure": {"cell": {"a": 2.82, "c": 8.486}, "sites": [["Fe", "2a", 0, 0, 0], ["Co", "4e", 0, 0, 0.3341]], "relaxed_in": "r²SCAN", "before_relaxation": {"source": "a calculated one from the Alexandria database", "space_group": "I4/mmm", "cell": {"a": 2.837, "c": 8.474}, "sites": [["Fe", "2a", 0, 0, 0], ["Co", "4e", 0, 0, 0.3363]]}}, "values": {"formation_energy_eV_per_atom": -0.139, "energy_above_hull_meV_per_atom": 7, "cohesive_energy_eV_per_atom": 4.85, "band_gap_eV": 0.0, "states_at_fermi_level_per_eV_per_atom": 0.62, "unenhanced_sommerfeld_coefficient_mJ_per_K2_per_mol_of_atoms": 1.47, "density_g_per_cm3": 8.55, "volume_Å3_per_atom": 11.25, "magnetic_order": "ferromagnetic", "kind_of_order_is_decided_in_this_method": true, "net_moment_μB_per_formula_unit": 6.56, "dimensions_of_bonding": 3, "is_polar": false, "nearest_neighbours_Å": {"Fe–Co": 2.44}, "neighbours": {"Fe": "10 Co (8 at 2.44 and 2 at 2.84 Å) and 4 Fe at 2.82 Å", "Co": "5 Fe (4 at 2.44 and 1 at 2.84 Å) and 9 Co (4 at 2.45 and 5 at 2.82 Å)"}, "lowest_mixture_of_other_formulas": [{"formula": "Fe3Co4", "space_group": "I4/mmm", "share_of_atoms": 0.778, "formation_energy_eV_per_atom": -0.189, "structure_is_from": "Alexandria"}, {"formula": "Co", "share_of_atoms": 0.222}], "energy_above_that_mixture_meV_per_atom": 7}, "notes_on_the_results": {"notes": ["Another structure of this formula, one from Alexandria in space group P4/mmm, lies 4 meV per atom above the crystal, which counts as a tie, and has nearly the same volume."]}, "run_times": {"relaxation_and_ground_state": ["The learned potential PET-OMat, first guess at the structure, which DFT may not use (3 atoms): 10 s on 4 vCPUs (AMD EPYC).", "r²SCAN single point, 12 runs: from 6 s (3 atoms, 256 k-points, spin-polarised) to 18 s (6 atoms, 800 k-points, spin-polarised, light settings) on 4 vCPUs (AMD EPYC), summing to 2.3 min.", "r²SCAN single point, 4 runs (spin-polarised): from 6 s (6 atoms, 800 k-points, light settings) to 19 s (12 atoms, 648 k-points) on 16 vCPUs (AMD EPYC), summing to 42 s.", "r²SCAN relaxation (3 atoms, 1,125 k-points, spin-polarised, 6 steps): 13 s on 4 vCPUs (AMD EPYC).", "r²SCAN relaxation, 6 runs (spin-polarised): from 9 s (6 atoms, 588 k-points, 6 steps) to 40 s (12 atoms, 648 k-points, 9 steps) on 16 vCPUs (AMD EPYC), summing to 1.7 min.", "r²SCAN single point (6 atoms, 800 k-points, spin-polarised, light settings): 82 s on 4 vCPUs (AMD EPYC).", "r²SCAN single point with band energies (3 atoms, 6,561 k-points, bands at 544 k-points, spin-polarised): 12 s on 16 vCPUs (AMD EPYC).", "Together these used 58 vCPU-minutes."]}}